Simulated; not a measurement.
{"formula": "BaZn2Al4", "space_group": "Cmmm", "property": "orbital make-up of the electronic states", "method": {"name": "r²SCAN, with Löwdin's projections of the states", "program": "our DFT code", "known_error": "In our tests on 61 crystals, our DFT code and VASP agreed within 0.05 eV on a centre and 1 point on a share nine times in ten, but another choice of orbitals often changes a share by 10 to 60% of itself, and typically moves a centre by 0.1 eV, or by 0.3 for an early metal's d and 0.7 for a metal's p."}, "notes": ["Our DFT code projects the states on free atoms' orbitals, made orthogonal by Löwdin's method, and our own script averages over energy, so counts and shares are approximate.", "A shell's centre is the mean energy of the middle 80% of its filled states, over all its element's atoms, and its marks are the means around their 10% and 90% points. Its count includes its share of the bonds, so a formally empty shell has one too.", "In our tests against measurement (in arXiv:1505.05245 and arXiv:2007.11150), r²SCAN put the d states of Zn and Cd 1.6 to 3.2 eV too high.", "Energies are from the Fermi level, and states are counted down to −17 eV. A shell may have gaps between its marks, so its centre is a mean and needn't be a level. Weight in a distant band can pull a mark far out, and the centre too.", "Densities of states are of both spins, and are converged to about 5%, except beside narrow peaks and in dips. Those at the Fermi level are averaged over about 0.1 eV, so beside a steep edge they take in its tail.", "The rest of the states lies in shells that aren't named, such as most elements' outer s, or in no orbital, as between the atoms. Most metals' empty p shells aren't projected on, so their neighbours' counts and shares take in part of that weight.", "The empty d shell of Ba is projected on for the shares, and not for the counts.", "The d shell of Ba is wide enough to take in part of the neighbours' states, so its weight at the Fermi level can be too high.", "These states are calculated without spin–orbit coupling, which would split Ba 5p."], "values": {"filled_shells": {"Ba 5p": {"electrons_per_atom": 6.0, "centre_eV": -13.45, "lower_mark_eV": -13.6, "upper_mark_eV": -12.5}, "Zn 3d": {"electrons_per_atom": 10.0, "centre_eV": -7.55, "lower_mark_eV": -7.7, "upper_mark_eV": -7.3}, "Al 3p": {"electrons_per_atom": 2.4, "centre_eV": -3.58, "lower_mark_eV": -8.1, "upper_mark_eV": -0.6}}, "states_at_the_fermi_level_per_eV_per_atom": 0.37, "mean_states_per_eV_per_atom_in_ranges_from_the_fermi_level": {"−1.5 to 0 eV": 0.4, "−0.3 to 0 eV": 0.38, "0 to 0.3 eV": 0.35, "0 to 1.5 eV": 0.35}, "shares_at_the_fermi_level_percent": {"Al 3p": 49, "Ba 5d": 19, "Zn 3d": 1, "the rest": 31}, "states_at_the_fermi_level_per_eV_per_atom_of_its_element": {"Ba 5d": 0.49, "Zn 3d": 0.01, "Al 3p": 0.32}}, "structure": {"cell": {"a": 4.365, "b": 15.158, "c": 4.32}, "sites": [["Ba", "2a", 0, 0, 0], ["Zn", "4j", 0, 0.4092, 0.5], ["Al", "4i", 0, 0.3081, 0], ["Al", "4j", 0, 0.1894, 0.5]], "relaxed_in": "r²SCAN", "starting_structure": "a calculated one from the Alexandria database"}, "ground_state": {"method": "r²SCAN", "program": "our DFT code", "energy_above_hull_meV_per_atom": 55, "magnetic_order": "none"}, "notes_on_the_results": {"notes": ["Within 1.5 eV of the Fermi level the density of states, per eV and atom and averaged over about 0.1 eV, is highest (0.47) at the lower end of that range. Within 1.5 eV of the Fermi level it is lowest (0.28) at +0.40 eV."]}, "run_times": {"this_property": ["Our DFT code, r²SCAN single point with density of states, 2 runs (7 atoms, 648 k-points, 3,840-point k-mesh for the density of states): 19 to 21 s each on 16 vCPUs (AMD EPYC).", "Of these, the runs added for the analysis of the shells (methods run: r²SCAN) used 5.1 vCPU-minutes.", "Of these, the runs added for the analysis of the Fermi level (methods run: r²SCAN) used 5.6 vCPU-minutes.", "A calculation may also rest on runs that weren't added for it."]}}